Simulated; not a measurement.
{"property": "capture of carriers at a defect's level", "host": "wurtzite GaN", "formula": "GaN", "space_group": "P6_3mc", "defect": "Cr on a site of Ga", "symbol": "Cr_Ga", "level": "(+1/0)", "series": ["Capture at the levels of Cr_Ga in wurtzite GaN", "Capture at the (+1/0) level of Cr_Ga in wurtzite GaN, alone and with a neighbouring defect", "Capture at the (+1/0) level of defects on a site of Ga in wurtzite GaN", "Capture at the (+1/0) level of Cr on a cation's site, in several hosts"], "method": "Every value is calculated by DFT, and not measured, in our plane-wave PAW DFT code. Each is under its method's name: the screened hybrid HSE06; DD-r²SCAN, which is r²SCAN with a share of 1/ε∞ = 0.184 of unscreened exact exchange; the middle-range hybrid HISS; or plain r²SCAN, whose gap is too narrow. The cell has 156 sites, on r²SCAN's lattice, with one mean-value k-point and smooth cutoffs centred on 480 eV (HSE06 and HISS) and 510 eV (DD-r²SCAN and r²SCAN). Each charge's start came from a search of many sites, shapes and spins in r²SCAN and HSE06. HSE06 relaxed those starts. To find two states that a downhill path joins, one charge's structure is then given the other charge and relaxed. Each method relaxed both states at those spins, and followed each along the line through the minima, with closed shells kept unpolarised. Lower electronic states were searched for at both minima's structures, and not at the other points. The points take a looser SCF tolerance than the default, which moved a test's energy by under 0.2 meV. Where the carrier leaves its orbital on the defect, the difference of the two curves is extended as a straight line. Levels have Kumagai and Oba's correction (Phys. Rev. B 89, 195205), and count from that method's own band edges. The ions beyond the cell are added, as a second vibration that a point charge displaces, to the relaxation energies, Huang–Rhys factors, light, barriers and cross-sections. Cross-sections follow Alkauskas, Yan and Van de Walle (Phys. Rev. B 90, 075202), on each method's anharmonic curves. All take HSE06's electron–phonon coupling with the bands within 26 meV of the edge, uncorrected for the cell's charge, and a point charge's Sommerfeld factor at HSE06's harmonic mean mass. That analysis is by our own code. There is no spin–orbit coupling, dispersion term, vibrational entropy or narrowing of the gap by vibrations.", "lab_check": {"result": "This kind missed most of the marks that were set before it was compared with measurements. Only its levels passed. The figures are HSE06's, mostly for Si, Ge and GaN, and no gate oxide or silicon nitride was checked.", "levels": "Passed in HSE06 and DD-r²SCAN, and missed in the other two. 55 of 57 were found, and missed by 0.13 eV on average (10% of the gap), and by up to 0.67. DD-r²SCAN's missed by 0.13, HISS's by 0.18 and r²SCAN's by 0.28. Differences within a host missed by 0.14 eV, which is 90% of their mean size, though those over 0.2 eV had the right sign in 93% of pairs. The only three in oxides (Ga₂O₃ and ZnO) were all about 0.4 eV too shallow (34 to 71% of their depth). HSE06's gaps of GaN and AlN are 8% too narrow, and the other hybrids' 5 to 16% too wide. Oxides' gaps may be further off.", "relaxation_energies": "Missed. 20 were too large by 0.17 eV on average (53% of the measured mean), as an offset and not a factor, and the other hybrids' were larger still. In GaN about 0.07 eV of that comes from how the measured ones are defined. Changes within a host were good to 28%, and those over 0.1 eV had the right sign in 96% of pairs. Ten phonon energies were 37% too low, largely as they leave out the ions beyond the cell.", "light": "Missed. All 16 energies were too low, by 0.45 eV on average (17%; DD-r²SCAN's missed by 12% and HISS's by 11%) and by up to 1.3 in ZnO, though changes over 0.2 eV within a host all had the right sign. Ten widths in GaN were within 11% on average, but their order was unreliable.", "cross_sections": "Missed badly. 30 of 44 got a value. The 16 that release under three times their relaxation energy were off by a median factor of 10, and by up to 10⁵. The other 14 were off by a median factor of about 6,000, and by up to 10¹⁰ or more, nearly all too low, as were all 7 at attractive centres.", "barriers": "Missed. The cross-sections' own had a value for only 11, which missed by 0.02 eV on average, or as much as their size. Of the 16 classical barriers on the curves, 8 were under 0.1 eV, and the rest were 0.12 to 2.3 eV. So a high barrier or a small cross-section here doesn't show that the real capture is slow."}, "known_error": "A random sample, of 69 levels of 25 defects, was repeated in HSE06 in a cell about twice as large, at one k-point. In gaps over 2 eV the levels moved by 0.3% of the gap on average, the relaxation energies by 1.5% of their mean and the barriers by 5% of theirs. In narrower gaps those were 1.3%, 7% and 27%, the last mostly in a few cases. Cross-sections typically moved under twofold, but at worst by over 10⁵ (in Ge). By the later, fuller set of those repeats, about one in nine distances between the minima, and one in seven Huang–Rhys factors, moved by 10% or more. Searching 26 crossings in all coordinates changed their barriers by about 20% of their mean, and lowered 5 by over 0.1 eV. In a small cell, VASP's HSE06 repeated 172 sums of the two relaxation energies to 0.3% of their mean in the wider gaps, and to 0.5% in the narrower. In one more it ended in another electronic state, and was 55% higher. A barrier that rests on an extended curve is rough. Searching 47 defects again, with three times the random moves, found a state that was over 0.1 eV lower at 5 of their 154 stable charges (3%), all in oxides.", "definitions": "Q is the mass-weighted distance along the straight line from the higher charge's minimum (x = 0) to the lower's (x = 1). A charge's relaxation energy is its energy at the other's structure above its own minimum. Its phonon energy is from the cell's curvature along Q about that minimum, and its Huang–Rhys factor counts the phonons in its relaxation. A barrier on the curves is the least classical energy at which the two states meet, with the carrier at its band's edge. Tunnelling or a crossing off the line can make a real activation energy far lower, and a repulsive centre's field adds to it. Marcus's is (released − λ)²/4λ, for the mean relaxation energy λ, where the two are within twofold. A capture is inverted if it releases more than the final charge's relaxation energy. Light's energies are vertical ones, between the level and that band's edge. They're given where they lie in the gap and both charges keep the carrier on the defect, and don't show that it glows. A width is at half height, for a Gaussian. It takes one vibration along the line for all those in the cell, and so is narrower than they would give wherever soft and stiff ones both take part. A cross-section is for direct capture by many phonons alone, into one final structure, and is the coefficient over √(3kT/m), with the density-of-states mass. It leaves out capture through excited or hydrogen-like states, other vibrations, Auger capture and light, so a real one can be far larger. The carrier is taken to be in its band, though many oxides trap holes by themselves. A host's atom between the sites, with an empty site beside it, has sometimes just swung aside by about 1 Å, with its bonds whole. A small v is a vacancy.", "band_gap_eV": {"HSE06": 3.21, "DD-r²SCAN": 3.69, "HISS": 4.06, "r²SCAN": 2.36}, "level_above_valence_band_eV": {"HSE06": 2.02, "DD-r²SCAN": 2.13, "HISS": 2.0, "r²SCAN": 1.81}, "distance_between_the_minima_u½Å": {"HSE06": 1.31, "DD-r²SCAN": 1.3, "HISS": 1.33, "r²SCAN": 1.29}, "longest_move_of_an_atom_Å": {"HSE06": 0.15, "DD-r²SCAN": 0.17, "HISS": 0.15, "r²SCAN": 0.15}, "part_of_each_relaxation_energy_from_ions_beyond_the_cell_eV": 0.14, "states": [{"charge": 1, "net_spin_μB": 2, "structure_in_HSE06": "One Cr lies on a 4-fold site of Ga, with 4 N at 1.87 to 1.88 Å.", "relaxation_energy_eV": {"HSE06": 0.76, "DD-r²SCAN": 0.77, "HISS": 0.84, "r²SCAN": 0.66}, "phonon_energy_meV": {"HSE06": 57, "DD-r²SCAN": 58, "HISS": 60, "r²SCAN": 53}, "Huang_Rhys_factor": {"HSE06": 12.0, "DD-r²SCAN": 12.0, "HISS": 13.0, "r²SCAN": 11.0}}, {"charge": 0, "net_spin_μB": 3, "structure_in_HSE06": "One Cr lies on a 4-fold site of Ga, with 4 N at 1.95 to 1.98 Å.", "relaxation_energy_eV": {"HSE06": 0.78, "DD-r²SCAN": 0.81, "HISS": 0.89, "r²SCAN": 0.64}, "phonon_energy_meV": {"HSE06": 54, "DD-r²SCAN": 56, "HISS": 58, "r²SCAN": 50}, "Huang_Rhys_factor": {"HSE06": 13.0, "DD-r²SCAN": 14.0, "HISS": 15.0, "r²SCAN": 11.0}}], "electron_capture": {"reaction": "Cr_Ga(+1) + e⁻ → Cr_Ga(0)", "centre": "attractive", "energy_released_eV": {"HSE06": 1.2, "DD-r²SCAN": 1.56, "HISS": 2.06, "r²SCAN": 0.55}, "barrier_rests_on_an_extended_curve_in": "HSE06 and HISS", "barrier_on_the_curves_eV": {"HSE06": 0.06, "r²SCAN": 0.0}, "Marcus's_barrier_eV": {"HSE06": 0.06, "DD-r²SCAN": 0.19, "HISS": 0.41, "r²SCAN": 0.0}, "emitted_light_eV": {"HSE06": 0.42, "DD-r²SCAN": 0.75, "HISS": 1.17}, "its_width_at_0_K_eV": {"DD-r²SCAN": 0.54, "HISS": 0.57}, "absorbed_light_that_frees_the_carrier_eV": {"HSE06": 1.95, "DD-r²SCAN": 2.33, "HISS": 2.9, "r²SCAN": 1.22}, "doubts_on_the_cross_section": "An attractive centre often captures much faster through its hydrogen-like states.", "direct_multiphonon_cross_section_at_300_K_cm²": {"HSE06": 5.1e-17, "DD-r²SCAN": 4.9e-18, "HISS": 1.2e-19, "r²SCAN": 1.5e-16}, "its_range_among_the_hybrids_in_decades": 2.6, "in_HSE06": {"coupling_eV_per_u½Å": 0.0033, "coupling_taken_at": "Cr_Ga(0)", "Sommerfeld_factor_at_300_K": 7.4, "coefficient_at_300_K_cm³_per_s": 1.3e-09, "cross_section_cm²": {"150 K": 8.7e-17, "450 K": 4.1e-17}, "its_activation_energy_near_300_K_eV": -0.02}}, "hole_capture": {"reaction": "Cr_Ga(0) + h⁺ → Cr_Ga(+1)", "centre": "neutral", "energy_released_eV": {"HSE06": 2.02, "DD-r²SCAN": 2.13, "HISS": 2.0, "r²SCAN": 1.81}, "Marcus's_barrier_eV": {"HSE06": 0.51, "DD-r²SCAN": 0.57, "HISS": 0.37, "r²SCAN": 0.52}, "emitted_light_eV": {"HSE06": 1.26, "DD-r²SCAN": 1.36, "HISS": 1.16, "r²SCAN": 1.15}, "its_width_at_0_K_eV": {"HSE06": 0.49, "DD-r²SCAN": 0.5, "HISS": 0.52, "r²SCAN": 0.46}, "absorbed_light_that_frees_the_carrier_eV": {"HSE06": 2.8, "DD-r²SCAN": 2.94, "HISS": 2.89}, "direct_multiphonon_cross_section_at_300_K_cm²": {"HSE06": 6.4e-20, "DD-r²SCAN": 1.2e-20, "HISS": 4.6e-19, "r²SCAN": 1.5e-19}, "its_range_among_the_hybrids_in_decades": 1.6, "in_HSE06": {"coupling_eV_per_u½Å": 0.023, "coupling_taken_at": "Cr_Ga(+1)", "Sommerfeld_factor_at_300_K": 1.0, "coefficient_at_300_K_cm³_per_s": 6.4e-13, "cross_section_cm²": {"150 K": 3.2e-20, "450 K": 2.1e-19}, "its_activation_energy_near_300_K_eV": 0.06}}, "agreement_between_methods": {"the_level_lies": {"in the gap's upper half": "HSE06, DD-r²SCAN and r²SCAN", "in the gap's lower half": "HISS"}, "the_lower_barrier_on_the_curves_is": {"the electron's": "HSE06, DD-r²SCAN, HISS and r²SCAN"}, "the_electron's_capture_is": {"inverted": "HSE06, DD-r²SCAN and HISS", "not inverted": "r²SCAN"}, "the_hole's_capture_is": {"inverted": "HSE06, DD-r²SCAN, HISS and r²SCAN"}, "range_of_λ_among_the_hybrids_as_percent_of_its_mean": 12}, "atoms_in_HSE06": {"orbital_that_takes_the_carrier": "By Löwdin's projections at x = 0.5 and one k-point, which can make like atoms differ, it has 59% on Cr1 (mostly d), 14% on N3 (mostly p) and 11% on N1 (mostly p), and 2% on the half of the atoms that is furthest from the defect.", "bonds_and_near_distances_that_change_most_Å_from_+1_to_0": ["N3–Cr1 1.869 → 1.985", "N1–Cr1 1.868 → 1.976", "N2–Cr1 1.869 → 1.950", "N4–Cr1 1.883 → 1.963", "N3–Ga2 1.994 → 1.918", "N1–Ga1 1.994 → 1.919"], "columns": "atom | place at x = 0, in Å from the defect's middle | move to x = 1, in Å | moments at x = 0 and 1, in μB | Bader charges likewise", "nearest_atoms": ["Cr1 | 0.00 0.00 0.00 | 0.02 0.02 -0.03 | 1.91 2.70 | 1.80 1.65", "N1 | 1.53 -0.89 -0.60 | 0.09 -0.10 -0.02 | -0.01 0.04 | -1.59 -1.69", "N2 | -1.53 -0.89 -0.60 | -0.05 -0.03 -0.02 | -0.01 0.01 | -1.59 -1.65", "N3 | 0.00 1.77 -0.60 | -0.04 0.14 -0.02 | -0.01 0.04 | -1.59 -1.70", "N4 | 0.00 0.00 1.88 | 0.01 0.01 0.05 | 0.00 0.01 | -1.60 -1.65", "Ga1 | 1.58 -2.78 0.03 | 0.02 -0.01 -0.01 | 0.01 0.02 | 1.69 1.69", "Ga2 | -1.61 2.76 0.03 | 0.00 0.03 -0.01 | 0.01 0.02 | 1.69 1.69"]}, "curves_in_HSE06": {"columns": "x | Q in u½Å | the cell's energy in eV above its own minimum, of Cr_Ga(+1) | of Cr_Ga(0). Brackets mark a point that the curve leaves out, as one charge's electrons are changing their state there or before it, and a dash one that wasn't obtained.", "points": ["-1.83 | -2.41 | 2.615 | –", "-1.37 | -1.80 | 1.414 | –", "-0.92 | -1.21 | 0.614 | –", "-0.46 | -0.61 | 0.150 | (1.345)", "0.00 | 0.00 | 0.000 | 0.637", "0.25 | 0.33 | 0.041 | 0.356", "0.50 | 0.66 | 0.161 | 0.157", "0.75 | 0.99 | 0.354 | 0.039", "1.00 | 1.31 | 0.614 | 0.000", "1.48 | 1.94 | 1.279 | 0.134", "2.01 | 2.64 | 2.249 | 0.589", "2.57 | 3.38 | 3.473 | 1.386", "3.19 | 4.19 | (4.763) | 2.583"]}, "host_crystal": {"primitive_cell_Å": ["3.1839 0.0000 0.0000", "-1.5920 2.7574 0.0000", "0.0000 0.0000 5.1846"], "supercell_matrix": [[3, -1, 1], [-2, -3, 2], [1, -2, -2]], "nearest_image_Å": 12.6, "means_over_directions_in_r²SCAN": {"optical_permittivity": 5.43, "static_permittivity": 9.95, "mean_longitudinal_optical_phonon_meV": 91}, "masses_of_one_band_and_valley_in_HSE06": {"electron": {"density_of_states": 0.2, "harmonic_mean": 0.2}, "hole": {"density_of_states": 1.4, "harmonic_mean": 0.51}}}, "run_times": ["HSE06 relaxation and search for lower electronic states in our DFT code, 3 runs (156 atoms): 30 to 58 s each on one H100.", "HSE06 in our DFT code: both charges' relaxations, the points of both curves, and the searches for lower electronic states (156 atoms): 292 s on one H100.", "HSE06 relaxation of the perfect supercell, and band edges in the primitive cell, in our DFT code (156 atoms): 19 s on one H200.", "HSE06 electron–phonon couplings with the band edges in our DFT code (156 atoms): 195 s on one H100.", "DD-r²SCAN in our DFT code: both charges' relaxations, the points of both curves, and the searches for lower electronic states (156 atoms): 380 s on one H100.", "DD-r²SCAN relaxation of the perfect supercell, and band edges in the primitive cell, in our DFT code (156 atoms): 17 s on one H200.", "HISS in our DFT code: both charges' relaxations, the points of both curves, and the searches for lower electronic states (156 atoms): 394 s on one H100.", "HISS relaxation of the perfect supercell, and band edges in the primitive cell, in our DFT code (156 atoms): 28 s on one H200.", "r²SCAN in our DFT code: both charges' relaxations, the points of both curves, and the searches for lower electronic states (156 atoms): 1,757 s on 32 vCPUs (Intel Xeon).", "r²SCAN relaxation of the perfect supercell, and band edges in the primitive cell, in our DFT code (156 atoms): 12 s on one H200."]}